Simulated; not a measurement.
{"formula": "CrTiNbO6", "space_group": "P4_2nm", "property": "piezoelectric response", "method": {"name": "r²SCAN+U (U = 1 eV on Cr and 1.4 eV on Ti), from the Berry phases and stresses of strained cells, the Born charges and the vibrations at Γ, at 0 K", "program": "dft", "known_error": "In our tests of r²SCAN on three crystals like wurtzite, d₃₃ was 2 to 20% from the measured one, and a soft crystal's coefficients, or those whose electrons' and atoms' parts largely cancel, can be much further off; none of those tests was on a magnet."}, "notes": ["The remaining notes are on the crystal's structure and ground state.", "In our tests on oxides, the gap in r²SCAN with a U missed measured ones by 0.5 eV on average, and was about as often too wide as too narrow.", "r²SCAN+U can choose the wrong magnetic order, or give one to a crystal that really has none."], "structure": {"cell": {"a": 4.634, "c": 8.995}, "sites": [["Cr", "2a", 0, 0, 0], ["Ti", "2a", 0, 0, 0.3311], ["Nb", "2a", 0, 0, 0.667], ["O", "4c", 0.1943, 0.1943, 0.1685], ["O", "4c", 0.1951, 0.1951, 0.499], ["O", "4c", 0.1984, 0.1984, 0.8318]], "relaxed_in": "r²SCAN+U (U = 1 eV on Cr and 1.4 eV on Ti)", "starting_structure": "a calculated one from the Materials Project"}, "values": {"largest_longitudinal_e_C_per_m2": null, "largest_longitudinal_d_pC_per_N": null, "largest_shear_d_pC_per_N": null, "size_of_hydrostatic_d_pC_per_N": null, "largest_longitudinal_g_mV_m_per_N": null, "largest_thickness_coupling_k2_percent": null, "largest_shear_thickness_coupling_k2_percent": null, "largest_clamped_film_e31f_C_per_m2": null, "largest_harvesting_figure_GPa": null, "e_C_per_m2": null, "d_pC_per_N": null}, "ground_state": {"method": "r²SCAN+U", "program": "dft", "energy_above_hull_meV_per_atom": 7, "magnetic_order": "antiferromagnetic"}, "notes_on_the_results": {"notes": ["No reliable coefficients were found. A vibration at Γ is imaginary, at 57i cm⁻¹, so in r²SCAN+U the crystal would distort, unless zero-point motion or heat holds it. The response to a strain is given only at a minimum. That vibration's kinetic energy is 62% Nb and 37% Ti. Moving the atoms along the vibration at 57i cm⁻¹ would lower the space group to Cm or Pc, or further, depending on how its components are combined."]}, "run_times": {"this_property": ["r²SCAN+U finite-difference Γ-point phonons with their ground state (36 atoms, 54 k-points, spin-polarised): 28 min on 16 vCPUs (AMD EPYC).", "r²SCAN+U single point with Berry-phase polarisation, 55 runs (36 atoms, 112 k-points, spin-polarised): 41 s to 5.0 min each on 16 vCPUs, summing to 95 min.", "HSE06 single point (36 atoms, 12 k-points, spin-polarised): 50 s on 16 vCPUs (AMD EPYC).", "HSE06 DFPT permittivity and Born charges with their ground state (36 atoms, 12 k-points, further k-points of its own for the field's response, spin-polarised): 10 min on 32 vCPUs (AMD EPYC).", "Together these used 38 vCPU-hours."]}}